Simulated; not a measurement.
{"formula": "Sc2Te3", "space_group": "Fddd", "property": "point defect", "of": {"defect": "Hf on Sc's site", "site": ["Sc", "16g", 0.125, 0.125, 0.0428]}, "method": {"name": "HSE06 supercell at one k-point, with the atoms relaxed from where r²SCAN+rVV10 left them after a search in PBEsol, and corrected for its size, with r²SCAN+rVV10's changes of energy in a larger supercell of 120 atoms", "program": "VASP 6.6.1, with our DFT code for the band gap and the permittivities, and pydefect 0.10.1 for the correction", "known_error": "Twenty donors' levels were 0.13 eV from measured ones on average, but the eight deeper than 0.1 eV were 0.3 off and the worst 1.2; those tests had no larger supercell and no relaxation in the hybrid."}, "notes": ["Only the nearest neighbours are listed, so longer bonds may be left out. An element's sites are numbered in the order in which the structure lists them.", "A shallow level's depth isn't the hybrid's own, since the model takes its mass and permittivity from the study in r²SCAN.", "The remaining notes are on the crystal's structure and ground state.", "With spin–orbit coupling a gap in r²SCAN+rVV10 is usually too narrow, so it needn't be nearer the real one than the gap without."], "caution": "Some of these results are doubtful; see the notes after them.", "structure": {"origin_choice": 2, "cell": {"a": 8.255, "b": 11.661, "c": 24.681}, "sites": [["Sc", "16g", 0.125, 0.125, 0.0428], ["Sc", "16g", 0.125, 0.125, 0.3746], ["Te", "16e", 0.378, 0.125, 0.125], ["Te", "32h", 0.1247, 0.3749, 0.5419]], "relaxed_in": "r²SCAN+rVV10", "starting_structure": "a measured one from the Crystallography Open Database"}, "values": {"host_band_gap_eV": 0.61, "stable_charges": [1, 0], "transition_levels": [{"charges": "+1/0", "above_valence_band_eV": 0.61, "below_conduction_band_eV": 0.0, "kind": "shallow donor"}]}, "ground_state": {"method": "r²SCAN+rVV10", "program": "our DFT code", "energy_above_hull_meV_per_atom": 0, "magnetic_order": "none"}, "notes_on_the_results": {"notes": ["Charges from +1 to −1 were calculated, in a supercell of 60 atoms whose images lie 11.7 Å apart. There, at one mean-value k-point, away from Γ, VASP relaxed 26 defect structures with PBEsol, and then, with r²SCAN+rVV10, the best at each charge that the defect held. A relaxation stops, often at its first step in the second functional, once it is predicted to gain under 4 meV more in the first or 8 meV in the second, and that gain is counted. One that runs out of steps may have up to 50 meV left. The size correction (after Kumagai and Oba) uses a static permittivity of 22 to 23 by axis, from our DFT code's perturbation theory with r²SCAN. That functional gives this crystal a direct gap of only 0.26 eV, so the permittivity is a rough one, from a coarse k-mesh that avoids the points of high symmetry. Each of two sites of Sc had its own search through the charges. The numbers here are for the site Sc1, on which the defect costs least in r²SCAN+rVV10, to within 0.05 eV, at a charge of +1.", "VASP then relaxed the perfect cell and two of the defect's structures in HSE06, on the same lattice but without dispersion forces. The perfect cell's atoms moved by up to 0.02 Å, which gained 0.02 eV, and the defect's structures were given the same moves beforehand. The valence-band top is the perfect cell's highest level, moved by r²SCAN's step from its k-point to the true top. The gap of 0.61 eV is HSE06's by our DFT code on r²SCAN's structure, plus the 0.01 eV by which relaxing widened it at the cell's k-point. Spin–orbit coupling is left out, and may narrow that gap by up to a few tenths of an eV.", "With r²SCAN+rVV10, VASP also relaxed the states that are stable or nearly so in a larger supercell, of 120 atoms whose images lie 16.0 Å apart, and corrected them likewise. That changed their energies by 0.00 eV at +1. HSE06 wasn't run in that cell, and its energies at those charges are given the same changes.", "As the Fermi level rises through the gap, the defect's charge goes from +1 to 0. (+1/0) is shallow: no deeper state of its electron was found, and a hydrogen-like model with a calculated band mass of 0.36 free-electron masses binds it by under 0.01 eV. No negative state was found to be stable in the gap.", "Counting from the valence-band top, the study from r²SCAN+rVV10's energies, in HSE06's gap of 0.60 eV on r²SCAN's structure, has (+1/0) shallow, under 0.01 eV from the conduction-band bottom by a hydrogen-like model.", "At a charge of +1, it has 6 Te at 2.87 to 2.90 Å, where Sc had 6 Te at 2.90 to 2.94 Å.", "The defect's own relaxation in HSE06 gained 0.00 eV at +1 and 0.00 eV at 0.", "Where Hf has a partly filled d or f shell, its levels are less sure, since its starting structures and spins come from semilocal functionals, and a hybrid too can misplace such a shell. At a charge of −1 the extra electrons spread widely from each of the search's usual starting structures that settled in PBEsol, whose conduction band lies too low. So four distorted starting structures were relaxed again at a k-point where that band lies 0.18 eV higher. None gave a settled structure with those electrons localised in the gap. A DX centre isn't ruled out.", "The levels on the other site are only for information, and are from r²SCAN+rVV10's energies in the first supercell, counted from HSE06's valence-band top. On Sc2 it costs 0.08 eV more in mid-gap, and has (+1/0) shallow, under 0.01 eV from the conduction-band bottom by a hydrogen-like model.", "Another form of this crystal is 1 meV per atom lower, so this one may be unstable to a distortion that this supercell can't hold.", "The remaining notes are on the crystal's structure and ground state.", "In r²SCAN+rVV10, a gap as narrow as this crystal's is often half the real one, or less."]}, "run_times": {"this_property": ["Our DFT code, r²SCAN single point (20 atoms, 25 k-points): 12 s on 4 vCPUs (AMD EPYC).", "Our DFT code, r²SCAN single point (20 atoms, 96 k-points): 12 s on 16 vCPUs (AMD EPYC).", "Our DFT code, r²SCAN single point with band energies, 2 runs (20 atoms, 48 k-points): 14 s (bands at 18 k-points) and 26 s (bands at 63 k-points) on 16 vCPUs (AMD EPYC).", "Our DFT code, HSE06 single point with band energies, 2 runs (20 atoms, 32 k-points): 2.6 min (bands at 4 k-points) and 3.7 min (bands at 1 k-point) on 32 vCPUs (AMD EPYC).", "Our DFT code, r²SCAN single point with band energies (20 atoms, 32 k-points, bands at 4 k-points): 3 s on one H100 GPU.", "Our DFT code, r²SCAN DFPT permittivity and Born charges with their ground state (20 atoms, 15 k-points): 76 s on one H100 GPU.", "Our DFT code, r²SCAN DFPT Γ-point phonons with their ground state (20 atoms, 15 k-points): 39 min on 16 vCPUs (AMD EPYC).", "pydefect, finite-size charge corrections, 26 runs: 2 to 3 s each on 4 vCPUs (AMD EPYC), summing to 55 s.", "Its runs, timed or not, include those on the perfect crystal, and the semilocal search for the defect's structures."]}}